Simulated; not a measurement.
{"formula": "CsMn5S8", "space_group": "P1", "property": "refractive index and optical absorption", "method": {"name": "r²SCAN by independent particles, moved to HSE06's gap, without excitons, local fields, phonons or spin–orbit coupling", "program": "dft", "known_error": "We have no test on magnets, and in our tests on 54 other crystals with direct gaps over 1.2 eV, it missed the refractive index measured below the gap by 3% on average."}, "notes": ["HSE06 can hold up moments and open a false gap in a compound that is really a metal, as many with one d electron or a mixed valence are.", "The onsets share the error of HSE06's gap. In our tests on 44 magnetic insulators of 3d metals, HSE06 missed the measured gap, mostly an edge of absorption, by 0.7 eV on average, and was usually too wide.", "Coordinates of k are in the reciprocal axes of the conventional cell.", "The remaining notes are on the crystal's structure and ground state.", "The crystal's structure is within 0.1 Å of space group P-1.", "r²SCAN can choose the wrong magnetic order, or give one to a crystal that really has none."], "caution": "Some of these results are doubtful; see the notes after them.", "structure": {"cell": {"a": 3.765, "b": 8.917, "c": 8.927, "alpha": 105.5, "beta": 96.22, "gamma": 90.6}, "sites": [["Cs", "1a", 0, 0, 0], ["Mn", "1a", 0.0827, 0.4706, 0.3099], ["Mn", "1a", 0.2251, 0.8408, 0.4208], ["Mn", "1a", 0.5052, 0.5015, 0.0007], ["Mn", "1a", 0.7614, 0.165, 0.5796], ["Mn", "1a", 0.9319, 0.5288, 0.6892], ["S", "1a", 0.108, 0.6526, 0.1651], ["S", "1a", 0.173, 0.3326, 0.5008], ["S", "1a", 0.3275, 0.0222, 0.6581], ["S", "1a", 0.4863, 0.6632, 0.8343], ["S", "1a", 0.5231, 0.3364, 0.164], ["S", "1a", 0.6597, 0.9811, 0.3426], ["S", "1a", 0.8231, 0.6665, 0.4963], ["S", "1a", 0.9016, 0.3485, 0.8362]], "relaxed_in": "r²SCAN", "starting_structure": "a calculated one from the Alexandria database"}, "values": {"refractive_index_at_long_wavelengths": 3.14, "electronic_permittivity": 9.89, "refractive_index_at_589_nm": 3.27, "refractive_index_at_589_nm_by_polarisation": {"at 30° from a": 2.79, "nearly perpendicular to the ac plane": 3.41, "at 25° from c": 3.57}, "birefringence_at_long_wavelengths": 0.286, "birefringence_at_589_nm": 0.772, "abbe_number": null, "onset_of_direct_absorption_at_1_per_μm_eV": 1.2, "onset_above_band_gap_eV": 0.21, "onset_of_direct_absorption_at_10_per_μm_eV": 1.5, "direct_absorption_at_589_nm_per_μm": 24, "efficiency_of_an_ideal_solar_cell_0.5_μm_thick_by_direct_absorption_percent": 26.6}, "ground_state": {"method": "r²SCAN", "program": "dft", "energy_above_hull_meV_per_atom": 19, "magnetic_order": "ferrimagnetic", "kind_of_order_is_decided_in_this_method": false}, "notes_on_the_results": {"notes": ["Every transition is moved up by 0.67 eV, which makes the least direct gap 1.06 eV, as in HSE06. The band gap in HSE06 is 0.99 eV, and without phonons nothing is absorbed between the two.", "The transition across r²SCAN's least direct gap, at the zone-boundary point k = (0, 0.5, −0.5), is weak: its Kane energy 2|p|²/m is 0.08 eV, as a mean over polarisations. The first transition at that point whose mean Kane energy is 1 eV or more lies 0.95 eV higher.", "Some polarisation reaches 1 per μm at 1.09 eV, and at 1.33 eV all of them do, a spread of 0.25 eV. The first polarisation lies at 50° from c and the last at 39° from c, 83° apart. In between, the strongest absorption falls back to 1.2 per μm, at 1.16 eV.", "Up to 8 eV, the mean ε₂, smoothed by 0.1 eV, has peaks of 7.2 at 1.8 eV and 8.8 at 3.0 eV.", "Light of 589 nm lies above the direct gap, so the index there is the real part of a complex one, which we haven't tested and which can change fast with the wavelength. The mean index doesn't rise from 656 nm to 486, where it is 3.30 and 3.17, so it has no Abbe number.", "Sunlight (AM1.5G) offers 48.8 mA/cm² above the band gap of 0.99 eV, of which a film 500 nm thick on a mirror, with no reflection at its front, absorbs 41.4 by direct transitions. With only the radiative loss of a perfect absorber with that gap, a film's efficiency would be 26.6%. That is as uncertain as the absorption near the edge.", "The shift exceeds the gap that it corrects, so the strength of the absorption near the edge is uncertain. Where that absorption is strong, the index is uncertain too, even at long wavelengths. In a magnet one shift for all transitions is crude, and those within an ion's own shell, which colour many such crystals, are missing.", "The remaining notes are on the crystal's structure and ground state.", "The crystal's relaxation began in space group C2/m with 14 atoms in the primitive cell, and didn't keep that symmetry.", "Against the structure on which the magnetic orders were first compared, the lowest one's relaxation strains the crystal by up to 5.7% and shifts atoms by up to 0.33 Å.", "Without a U, the gap in r²SCAN of a compound with moments on an open d shell can be several times too narrow."]}, "run_times": {"this_property": ["HSE06 single point with band energies, 2 runs (14 atoms, 30 k-points, bands at 9 k-points, spin-polarised): 42 to 47 s each on 16 vCPUs (AMD EPYC).", "PBEsol+U single point, 2 runs (14 atoms, 12 k-points, spin-polarised): 4 to 6 s each on 4 vCPUs (AMD EPYC).", "PBEsol+U search for the lowest filling of the orbitals (14 atoms, 12 k-points, spin-polarised, light settings): 13 s on 4 vCPUs (AMD EPYC).", "r²SCAN single point with independent-particle optics (14 atoms, 160 k-points, 80-point k-mesh for the optics, 149 bands, k·p interpolation between the k-points, spin-polarised): 53 s on 16 vCPUs (AMD EPYC).", "r²SCAN single point with independent-particle optics (14 atoms, 160 k-points, 1 k-point for the optics, 43 empty bands, spin-polarised): 56 s on 16 vCPUs (AMD EPYC).", "Together these used 54 vCPU-minutes."]}}